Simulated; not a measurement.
{"formula": "MgIrZn4", "space_group": "P6/mmm", "property": "orbital make-up of the electronic states", "method": {"name": "r²SCAN, with Löwdin's projections of the states", "program": "our DFT code", "known_error": "In our tests on 61 crystals, our DFT code and VASP agreed within 0.05 eV on a centre and 1 point on a share nine times in ten, but another choice of orbitals often changes a share by 10 to 60% of itself, and typically moves a centre by 0.1 eV, or by 0.3 for an early metal's d and 0.7 for a metal's p."}, "notes": ["Our DFT code projects the states on free atoms' orbitals, made orthogonal by Löwdin's method, and our own script averages over energy, so counts and shares are approximate.", "A shell's centre is the mean energy of the middle 80% of its filled states, over all its element's atoms, and its marks are the means around their 10% and 90% points. Its count includes its share of the bonds, so a formally empty shell has one too.", "In our tests against measurement (in arXiv:1505.05245 and arXiv:2007.11150), r²SCAN put the d states of Zn and Cd 1.6 to 3.2 eV too high.", "Energies are from the Fermi level, and states are counted down to −12 eV, or −17 for Zn 3d. A shell may have gaps between its marks, so its centre is a mean and needn't be a level. Weight in a distant band can pull a mark far out, and the centre too.", "Densities of states are of both spins, and are converged to about 5%, except beside narrow peaks and in dips. Those at the Fermi level are averaged over about 0.1 eV, so beside a steep edge they take in its tail.", "These states are calculated without spin–orbit coupling, which would split Ir 5d."], "caution": "Some of these results are doubtful; see the notes after them.", "structure": {"cell": {"a": 4.261, "c": 5.509}, "sites": [["Mg", "1a", 0, 0, 0], ["Ir", "1b", 0, 0, 0.5], ["Zn", "4h", "1/3", "2/3", 0.2706]], "relaxed_in": "r²SCAN", "starting_structure": "a calculated one from the Alexandria database"}, "values": {"filled_shells": {"Ir 5d": {"electrons_per_atom": 8.7, "centre_eV": -2.66, "lower_mark_eV": -5.2, "upper_mark_eV": -1.1}, "Zn 3d": {"electrons_per_atom": 10.0, "centre_eV": -7.83, "lower_mark_eV": -8.4, "upper_mark_eV": -7.2}}, "states_at_the_fermi_level_per_eV_per_atom": 0.22, "mean_states_per_eV_per_atom_in_ranges_from_the_fermi_level": {"−1.5 to 0 eV": 0.36, "−0.3 to 0 eV": 0.24, "0 to 0.3 eV": 0.21, "0 to 1.5 eV": 0.24}, "shares_at_the_fermi_level_percent": {"Ir 5d": 29, "Zn 3d": 2, "the rest": 69}, "states_at_the_fermi_level_per_eV_per_atom_of_its_element": {"Ir 5d": 0.38, "Zn 3d": 0.006}}, "ground_state": {"method": "r²SCAN", "program": "our DFT code", "energy_above_hull_meV_per_atom": 66, "magnetic_order": "none"}, "notes_on_the_results": {"notes": ["Within 1.5 eV of the Fermi level the density of states, per eV and atom and averaged over about 0.1 eV, is highest (0.47) at −1.00 eV. Within 1.5 eV of the Fermi level it is lowest (0.18) at the upper end of that range.", "The rest of the states lies in shells that aren't named, such as most elements' outer s, or in no orbital, as between the atoms. At the Fermi level it is so large that the named shells are a poor description. Most metals' empty p shells aren't projected on, so their neighbours' counts and shares take in part of that weight."]}, "run_times": {"this_property": ["Our DFT code, r²SCAN single point with density of states (6 atoms, 700 k-points, 3,888-point k-mesh for the density of states): 20 s on 4 vCPUs (AMD EPYC)."]}}